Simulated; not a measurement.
{"formula": "C13H8AgF3N2O3S2", "space_group": "P-1", "property": "orbital make-up of the electronic states", "method": {"name": "r²SCAN+rVV10, with Löwdin's projections of the states", "program": "our DFT code", "known_error": "In our tests on 61 crystals, our DFT code and VASP agreed within 0.05 eV on a centre and 1 point on a share nine times in ten, but another choice of orbitals often changes a share by 10 to 60% of itself, and typically moves a centre by 0.1 eV, or by 0.3 for an early metal's d and 0.7 for a metal's p."}, "notes": ["Our DFT code projects the states on free atoms' orbitals, made orthogonal by Löwdin's method, and our own script averages over energy, so counts and shares are approximate.", "A shell's centre is the mean energy of the middle 80% of its filled states, over all its element's atoms, and its marks are the means around their 10% and 90% points. Its count includes its share of the bonds, so a formally empty shell has one too.", "Energies are from the valence-band top, and states are counted down to −12 eV. A shell may have gaps between its marks, so its centre is a mean and needn't be a level. Weight in a distant band can pull a mark far out, and the centre too.", "The shares of the highest filled and the lowest empty state are means over any states that are degenerate with them. Those within 0.3 eV can differ, since a flatter band nearby can outweigh that state.", "The rest of the states lies in shells that aren't named, such as most elements' outer s, or in no orbital, as between the atoms. Most metals' empty p shells aren't projected on, so their neighbours' counts and shares take in part of that weight.", "The remaining notes are on the crystal's structure and ground state.", "r²SCAN+rVV10 puts Cu's and Ag's filled d levels too high, so such a compound's gap is typically 0.6 to 1.1 eV too narrow, and can close."], "caution": "Some of these results are doubtful; see the notes after them.", "values": {"filled_shells": {"Ag 4d": {"electrons_per_atom": 9.8, "centre_eV": -1.69, "lower_mark_eV": -3.5, "upper_mark_eV": -0.5}, "C 2p": {"electrons_per_atom": 2.7, "centre_eV": -5.37, "lower_mark_eV": -10.3, "upper_mark_eV": -1.3}, "O 2p": {"electrons_per_atom": 4.8, "centre_eV": -3.63, "lower_mark_eV": -7.1, "upper_mark_eV": -1.4}, "N 2p": {"electrons_per_atom": 3.6, "centre_eV": -4.87, "lower_mark_eV": -9.7, "upper_mark_eV": -1.2}, "H 1s": {"electrons_per_atom": 0.7, "centre_eV": -6.13, "lower_mark_eV": -10.3, "upper_mark_eV": -3.3}, "S 3p": {"electrons_per_atom": 2.6, "centre_eV": -4.57, "lower_mark_eV": -8.6, "upper_mark_eV": -1.2}, "F 2p": {"electrons_per_atom": 5.1, "centre_eV": -6.67, "lower_mark_eV": -10.1, "upper_mark_eV": -4.8}}, "shares_within_0.3_eV_of_the_valence_band_top_percent": {"Ag 4d": 44, "C 2p": 19, "N 2p": 15, "O 2p": 5, "S 3p": 3, "H 1s": 1, "the rest": 13}, "shares_within_0.3_eV_of_the_conduction_band_bottom_percent": {"C 2p": 72, "N 2p": 14, "S 3p": 9, "the rest": 4}, "shares_of_the_highest_filled_state_percent": {"Ag 4d": 41, "C 2p": 21, "N 2p": 16, "O 2p": 4, "S 3p": 3, "H 1s": 1, "the rest": 13}, "shares_of_the_lowest_empty_state_percent": {"C 2p": 70, "N 2p": 16, "S 3p": 8, "the rest": 5}}, "structure": {"cell": {"a": 7.96, "b": 9.724, "c": 10.218, "alpha": 110.65, "beta": 100.42, "gamma": 97.08}, "sites": [["Ag", "2i", 0.2142, 0.3489, 0.3733], ["C", "2i", 0.0125, 0.9818, 0.1951], ["C", "2i", 0.0036, 0.7646, 0.3216], ["C", "2i", 0.1, 0.1565, 0.8742], ["C", "2i", 0.1054, 0.2633, 0.811], ["C", "2i", 0.1227, 0.0123, 0.3291], ["C", "2i", 0.1188, 0.9028, 0.3901], ["C", "2i", 0.2488, 0.5283, 0.1767], ["C", "2i", 0.3257, 0.6336, 0.1313], ["C", "2i", 0.3305, 0.1374, 0.5305], ["C", "2i", 0.3881, 0.7998, 0.833], ["C", "2i", 0.4377, 0.6383, 0.4013], ["C", "2i", 0.4667, 0.7437, 0.2255], ["C", "2i", 0.474, 0.2534, 0.6361], ["O", "2i", 0.1065, 0.6209, 0.8111], ["O", "2i", 0.113, 0.7081, 0.6149], ["O", "2i", 0.2898, 0.5266, 0.6436], ["N", "2i", 0.2407, 0.1446, 0.4125], ["N", "2i", 0.3042, 0.5306, 0.3096], ["H", "2i", 0.0147, 0.0667, 0.149], ["H", "2i", -0.0004, 0.682, 0.37], ["H", "2i", 0.1371, 0.4414, 0.1077], ["H", "2i", 0.187, 0.1818, 0.9781], ["H", "2i", 0.1964, 0.3701, 0.8654], ["H", "2i", 0.2735, 0.6295, 0.0243], ["H", "2i", 0.4743, 0.639, 0.5091], ["H", "2i", 0.4694, 0.1739, 0.8081], ["S", "2i", 0.2033, 0.6463, 0.7115], ["S", "2i", 0.2726, 0.9706, 0.5525], ["F", "2i", 0.3308, 0.9179, 0.9122], ["F", "2i", 0.4863, 0.7522, 0.9232], ["F", "2i", 0.4915, 0.8459, 0.7605]], "relaxed_in": "r²SCAN+rVV10", "starting_structure": "a measured one from the Crystallography Open Database"}, "ground_state": {"method": "r²SCAN+rVV10", "program": "our DFT code", "energy_above_hull_meV_per_atom": 294, "magnetic_order": "none"}, "notes_on_the_results": {"notes": ["What a shell has below the lowest energy that is counted, as in the 2s bands of N, O and F, is left out, so its count can be short. That limit may run through a band here, so the marks and centres of C 2p, H 1s and F 2p may depend on it.", "The remaining notes are on the crystal's structure and ground state.", "Its volume ends 6% smaller than in the measured structure from which it began. The calculation leaves out thermal and zero-point expansion."]}, "run_times": {"this_property": ["Our DFT code, r²SCAN+rVV10 single point with density of states (64 atoms, 36 k-points, 336-point k-mesh for the density of states): 4.8 min on 16 vCPUs (AMD EPYC)."]}}